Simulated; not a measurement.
{"formula": "Y2CoCrO6", "space_group": "P2_1/c", "property": "band gap", "method": {"name": "HSE06, without phonons or spin–orbit coupling", "program": "dft", "known_error": "In our tests on 44 magnetic insulators of 3d metals, HSE06 missed the measured gap, mostly an edge of absorption, by 0.7 eV on average, and was usually too wide."}, "notes": ["The least direct gap is taken within one spin.", "If this gap lies between the filled and the empty d levels of Co, HSE06 may overstate it, since in pyrite it sets such levels over 1 eV farther apart than GW does (Zhang and Jiang, 2021, Front. Chem. 9, 747972).", "Excitations within a partly filled d shell can absorb light far below this gap.", "Coordinates of k are in the reciprocal axes of the conventional cell.", "The remaining notes are on the crystal's structure and ground state.", "r²SCAN+U can choose the wrong magnetic order, or give one to a crystal that really has none."], "structure": {"cell": {"a": 5.2, "b": 5.484, "c": 9.079, "beta": 124.72}, "sites": [["Y", "4e", 0.2317, 0.0681, 0.7497], ["Co", "2a", 0, 0, 0], ["Cr", "2d", 0.5, 0, 0.5], ["O", "4e", 0.1398, 0.2013, 0.4478], ["O", "4e", 0.2509, 0.6965, 0.4485], ["O", "4e", 0.3482, 0.0315, 0.2466]], "relaxed_in": "r²SCAN+U (U = 2.3 eV on Co and 1 eV on Cr)", "starting_structure": "a guess, made by putting other elements into another crystal's structure, and relaxing or resizing it with learned potentials"}, "values": {"band_gap_eV": 3.26, "gap_type": "indirect", "valence_top_at": "zone-boundary point k = (0.5, 0.5, −0.5)", "conduction_bottom_at": "Γ", "least_direct_gap_eV": 3.32, "least_direct_gap_at": "Γ", "sizes_of_the_largest_moments_within_atomic_spheres_μB": {"Cr": 2.41}}, "ground_state": {"method": "r²SCAN+U", "program": "dft", "energy_above_hull_meV_per_atom": 6, "band_gap_eV": 1.87, "magnetic_order": "ferromagnetic"}, "notes_on_the_results": {"notes": ["Both edges belong to the majority spin."]}, "run_times": {"this_property": ["HSE06 single point with band energies (20 atoms, 36 k-points, bands at 9 k-points, spin-polarised): 1.8 min on 16 vCPUs (AMD EPYC)."]}}